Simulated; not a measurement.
{"formula": "K4RhSbCl12", "space_group": "P4/mmm", "property": "Mössbauer parameters", "of": {"nucleus": "121Sb"}, "method": {"name": "r²SCAN+rVV10", "program": "dft", "known_error": "In our tests its isomer shifts missed 16 measured ones by 0.5 mm/s on average, and its quadrupole couplings missed 83 measured ones of various elements, three of them Sb's, by 10% in the median."}, "notes": ["The parameters are for atoms at rest. Velocities are for the γ ray of 37.13 keV. The coupling is eQVzz, for the ground level's tabulated quadrupole moment Q of −543 mb (Stone, IAEA, INDC(NDS)-0833, 2021).", "The isomer shift is against InSb, from the density at the nucleus by a straight line that is fitted to the measured shifts of 16 sites. In our tests that line put InSb itself at +0.47 mm/s, and not at zero. How well it ranks similar crystals hasn't been tested.", "Spin–orbit coupling is left out, which can move the gradients at and beside Sb. In our tests it moved some heavy elements' by next to nothing, and Bi's in Bi₂Se₃ by over half."], "caution": "The crystal's structure or ground state is in some doubt; see the notes after the results.", "values": {"sites": {"Sb": {"isomer_shift_mm_per_s": 4.39, "quadrupole_coupling_mm_per_s": -0.55, "Vzz_1e21_V_per_m2": 1.25, "asymmetry": 0, "Vzz_axis": "along c (towards a neighbouring Cl)"}}}, "structure": {"cell": {"a": 6.865, "c": 9.885}, "sites": [["K", "4i", 0, 0.5, 0.2132], ["Rh", "1a", 0, 0, 0], ["Sb", "1d", 0.5, 0.5, 0.5], ["Cl", "2g", 0, 0, 0.2382], ["Cl", "2h", 0.5, 0.5, 0.2576], ["Cl", "4j", 0.2419, 0.2419, 0], ["Cl", "4k", 0.2545, 0.2545, 0.5]], "relaxed_in": "r²SCAN+rVV10", "starting_structure": "a guess, made by putting other elements into another crystal's structure, and relaxing or resizing it with learned potentials"}, "ground_state": {"method": "r²SCAN+rVV10", "program": "dft", "energy_above_hull_meV_per_atom": 0, "magnetic_order": "none"}, "notes_on_the_results": {"notes": ["By Löwdin's projections, Sb's valence shell holds 1.28 s and 2.20 p electrons, of which the p orbital along the axis of Vzz holds 0.73 electrons, and the two across it 0.73 each on average. These counts move charge from anions to cations, so they compare only between sites with like neighbours, and to about 0.03 electron. In our tests an imbalance of under 0.2 electron followed the gradient poorly. In a few test crystals an s electron was worth about −19 mm/s of shift, and a p electron +1.", "The remaining notes are on the crystal's structure and ground state.", "In r²SCAN+rVV10, a gap as narrow as this crystal's is often half the real one, or less."]}, "run_times": {"this_property": ["r²SCAN+rVV10 single point with electric field gradients (18 atoms, 96 k-points): 23 s on 4 vCPUs (AMD EPYC).", "r²SCAN+rVV10 single point (18 atoms, 96 k-points): 42 s on 4 vCPUs (Intel Xeon).", "Together these used 4.3 vCPU-minutes."]}}